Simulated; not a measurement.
{"formula": "Cu3RuO6", "space_group": "R-3", "property": "band gap", "method": {"name": "HSE06, without phonons or spin–orbit coupling", "program": "dft", "known_error": "In our tests HSE06 and r²SCAN disagreed on which magnets are half-metals, as on Co₂MnSi and Co₂FeSi, and we have no test of one spin's gap against measurement."}, "notes": ["HSE06 exaggerates a metal's splitting of the spins, and can make a half-metal of one that really has no such gap, or no moments.", "The calculation keeps the crystal's symmetry, so it could miss a gap that needs orbitals or charges to order, or atoms to pair.", "Spin–orbit coupling, which is left out, can open a gap in a partly filled 4d or 5d shell.", "The remaining notes are on the crystal's structure and ground state.", "r²SCAN binds monovalent Cu in oxides too weakly against divalent Cu and the metal, by about 0.1 eV for each Cu atom in our test against measurement. So it makes Cu₂O unstable against CuO and Cu, though the real one is stable.", "Without a U, r²SCAN can turn an insulating oxide or halide with moments into a metal.", "r²SCAN can give a metal moments that are too large, or that the real one lacks, and can choose the wrong order."], "caution": "The crystal's structure or ground state is in some doubt; see the notes after the results.", "structure": {"cell": {"a": 8.74, "c": 9.125}, "sites": [["Cu", "18f", 0.0324, 0.2909, 0.2], ["Ru", "3a", 0, 0, 0], ["Ru", "3b", 0, 0, 0.5], ["O", "18f", 0.0114, 0.8143, 0.6122], ["O", "18f", 0.0242, 0.8354, 0.1284]], "relaxed_in": "r²SCAN", "starting_structure": "a calculated one from the Alexandria database"}, "values": {"band_gap_eV": 0.0, "gap_of_one_spin_eV": 2.55}, "ground_state": {"method": "r²SCAN", "program": "dft", "energy_above_hull_meV_per_atom": 79, "band_gap_eV": 0.0, "magnetic_order": "ferrimagnetic"}, "notes_on_the_results": {"notes": ["The valence and conduction bands overlap, by at least 0.68 eV.", "It is a half-metal in HSE06: the majority spin has a gap of 2.55 eV, with the Fermi level about 0.6 eV above the gap's lower edge.", "In r²SCAN it is a half-metal too.", "The remaining notes are on the crystal's structure and ground state.", "The Ru ions lie on a symmetry axis and, by a rough count from the net moment, may have their d level partly filled. Uniform strains that split it led to no clearly lower state, but no run started from a Jahn–Teller distortion that alternates from ion to ion. So r²SCAN could have missed a gap that needs such a distortion, or an order of the orbitals or charges.", "The ground state leaves out spin–orbit coupling, which is strong on Ru, and can change or remove the moments, and with them the order and any gap."]}, "run_times": {"this_property": ["HSE06 single point with band energies, 2 runs (20 atoms, 81 k-points, bands at 14 k-points, spin-polarised): 8.8 to 11 min each on 16 vCPUs (AMD EPYC).", "PBEsol+U single point, 6 runs (20 atoms, 3×3×3 k-mesh, spin-polarised): 5 to 26 s each on 4 vCPUs, summing to 98 s.", "PBEsol+U search for the lowest filling of the orbitals (20 atoms, 3×3×3 k-mesh, spin-polarised, light settings): 69 s on 4 vCPUs (AMD EPYC 7R43).", "Together these used 5.6 vCPU-hours."]}}